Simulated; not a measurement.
{"material": "amorphous SiO₂/largely crystalline HfO₂ with an oxide layer of 75% P and 25% Nd", "family": "dipole layers between amorphous silica and largely crystalline hafnia", "design": {"dopant": "P", "codopant": "Nd", "share": 25}, "added_cations_1e14_per_cm2": {"Nd": 1.81, "P": 5.44}, "method": "Learned potentials made this structure. NEP89 quenched the two films, and PET-MAD relaxed them, and then, with every mass set to 25 u, melted the middle of the stack at 5000 K, held it at 3200 K for 4.5 ps, cooled it to 1400 K in 9 ps and then to 100 K, and relaxed it. r²SCAN in our DFT code at 500 eV (PAW, Γ point, dipole correction) then relaxed it for up to 12 steps, towards 0.12 eV/Å. Atoms tagged 0 stayed where the potentials put them, and those tagged 2 moved as one body. The undoped stacks' and crystalline oxides' values were calculated beforehand in our DFT code, with the same PAW files. A threshold shift is the vacuum step of a blank, which is the same stack with a layer of HfO₂, less this stack's. The learned potential is poor for open 4f shells, so it melted La in place of Nd, and only the DFT relaxation tells the two apart. There Nd is trivalent, with its 4f electrons held in the core, so their levels are left out of the gap. In trials with P alone, no chain of bonds joined the silica to the hafnia in 3 of 16 cells. The shift of such a cell is that of two separate faces with the oxide between them, and not of a bonded gate stack.", "check_against_measurements": "This method missed its check: for six elements, differences between mean shifts were 0.32 V off, where 0.25 was allowed and predicting no change gives 0.44. That supports a large change's direction, and not its size. The other quantities are unchecked. No measured shift was compared for Nd. No measured shift was compared for P.", "limits": "There is no silicon channel, gate metal or fixed charge, and the layer was put at the interface by hand. The potentials have no explicit long-range electrostatics. PET-MAD's energies favour large dipoles more than r²SCAN's do, so it probably exaggerates differences between layers. The slab's free faces can set its gap. The melt's height is fixed by an assumed volume for each oxide, which the added thickness mostly repeats.", "note": "This is one small glass. Its step scatters from glass to glass by 0.6 to 1.2 V, depending on the layer, so only the mean of many is a prediction. A state's shares are as our DFT code divides it among the atoms, and another division would give other shares.", "caution": "Some of these results are doubtful; see the notes after them.", "zero_of_the_shifts": "The blank only adds HfO₂ to HfO₂, which should shift nothing, yet its vacuum step lies 0.26 ± 0.05 V from that of the stack with no layer, for an unknown cause. So the zero of these shifts is unsure by about that much, and those from the blank were mostly more negative than the measured ones.", "threshold_shift_of_all_cells_V": {"mean": -0.706, "standard_error": 0.099, "cells": 126, "mean_from_the_stack_with_no_layer": -0.432}, "r2SCAN": {"vacuum_step_hafnia_less_silica_eV": 0.204, "slab_gap_eV": 3.661, "highest_filled_state_shares": {"Si": 0.0, "O": 0.95, "Hf": 0.03, "P": 0.0, "Nd": 0.01}, "lowest_empty_state_shares": {"Si": 0.21, "O": 0.7, "Hf": 0.0, "P": 0.0, "Nd": 0.08}, "threshold_shift_V": -2.226, "largest_force_left_eV_per_angstrom": 0.102, "dopants": {"Nd": {"effective_coordination_number": 4.36, "oxygen_bond_angstrom": 2.332, "share_of_its_oxygens_on_Si": 0.1, "share_of_its_oxygens_on_Hf": 0.5}, "P": {"effective_coordination_number": 3.93, "oxygen_bond_angstrom": 1.538, "share_of_its_oxygens_on_Si": 0.09, "share_of_its_oxygens_on_Hf": 0.7}}, "Si_O_Si_bridges": 46, "oxygens_on_one_Si": 4, "O_O_bonds": 0}, "structure_from_the_learned_potentials": {"cell_angstrom": [10.5, 10.5, 30.0], "elements": "Si O O Si O O Si O O O O O O O O O O O Si Si O Si O O O O Si Si O O Si O O Si Si O Si O Si Si O O O O Si Si O O O O O O O Si Si O O O Si Si Si O O Si O O O Si O O O Si O Hf Hf O Hf O O O Hf O O Hf O O O O O O Hf Hf Hf O O O O Hf O Hf Hf O O Hf Hf O O Hf O Hf Hf O Hf O Hf O Hf O O O O O Hf O O Hf O O O Hf O O O O O O O O O O O Hf O Hf O P O O Nd P O O O O O O P O P O O O O O O Nd O O P P", "tags": "11011001011100100110111101100100010001010000011110010010001101101000101011122212211221222112121122221112122112222112111122112212112121122122111211111111111111111111111111", "positions_angstrom": [[4.084, 9.656, 11.444], [3.56, 6.819, 9.619], [6.627, 9.704, 5.352], [9.414, 1.64, 11.63], [7.69, 6.334, 12.226], [6.718, 4.893, 7.546], [4.509, 2.993, 8.259], [5.892, 2.926, 9.081], [7.6, 8.615, 7.643], [0.24, 0.895, 12.219], [5.195, 5.884, 11.447], [6.876, 10.204, 9.788], [5.556, 5.339, 5.208], [1.045, 4.351, 5.869], [4.077, 9.794, 9.827], [8.348, 3.036, 8.209], [1.243, 9.675, 5.483], [7.317, 4.867, 10.099], [0.858, 6.008, 11.118], [0.204, 8.68, 6.259], [3.754, 8.136, 11.876], [6.594, 0.48, 11.231], [2.88, 0.145, 11.964], [0.718, 7.258, 10.061], [4.457, 6.346, 7.328], [5.804, 1.862, 11.431], [3.742, 6.687, 11.204], [7.862, 9.688, 6.428], [9.864, 2.401, 6.172], [0.618, 4.543, 10.418], [4.021, 10.445, 8.368], [7.293, 3.114, 5.76], [2.915, 6.08, 5.235], [0.686, 3.028, 9.801], [3.371, 5.82, 8.391], [4.822, 3.277, 6.679], [7.117, 3.914, 8.789], [8.126, 0.699, 11.787], [1.555, 5.878, 6.125], [6.785, 6.19, 10.907], [3.652, 4.265, 8.808], [3.831, 10.454, 5.248], [1.917, 5.953, 7.706], [3.85, 1.557, 8.458], [6.113, 4.17, 6.207], [1.501, 0.596, 11.211], [6.811, 7.519, 9.979], [6.999, 3.464, 13.669], [5.578, 9.933, 12.011], [1.891, 1.73, 6.101], [5.171, 9.845, 7.387], [1.827, 2.062, 10.509], [8.015, 0.734, 6.917], [0.844, 2.901, 6.605], [8.977, 6.389, 13.249], [9.223, 9.119, 5.75], [2.683, 10.059, 7.533], [0.941, 3.118, 8.219], [0.185, 8.704, 9.473], [7.574, 8.807, 9.281], [2.395, 0.167, 6.046], [2.413, 5.891, 11.707], [10.328, 6.313, 12.327], [8.362, 2.306, 6.738], [1.024, 9.909, 10.2], [4.749, 7.971, 5.329], [0.517, 7.113, 5.867], [4.431, 6.442, 5.714], [9.105, 8.808, 9.845], [0.293, 8.938, 7.866], [9.827, 2.175, 10.152], [5.069, 9.499, 5.788], [2.397, 0.468, 20.833], [4.081, 3.921, 19.174], [1.374, 1.871, 17.388], [3.699, 9.031, 22.972], [4.816, 7.283, 23.261], [6.181, 0.28, 24.733], [4.761, 7.514, 20.867], [3.697, 5.536, 22.973], [4.814, 0.282, 23.258], [0.108, 9.048, 19.241], [4.557, 2.712, 14.946], [7.48, 9.025, 24.362], [3.699, 2.034, 22.971], [10.087, 6.996, 21.015], [8.949, 5.529, 22.973], [6.225, 2.026, 22.775], [8.624, 0.276, 24.784], [8.195, 9.071, 20.269], [3.877, 9.476, 17.33], [2.231, 9.03, 24.366], [0.987, 5.388, 20.733], [3.375, 3.784, 24.785], [3.265, 4.801, 14.666], [5.065, 3.666, 20.978], [8.624, 3.774, 24.783], [4.814, 3.784, 23.259], [8.628, 7.278, 24.79], [7.476, 2.025, 24.359], [6.089, 1.965, 20.671], [0.294, 5.686, 16.322], [2.17, 2.734, 15.706], [2.228, 2.032, 24.361], [9.267, 0.148, 19.347], [0.932, 3.782, 24.735], [8.95, 9.025, 22.972], [1.381, 9.343, 20.749], [5.538, 9.843, 18.822], [10.068, 7.277, 23.264], [10.064, 3.777, 23.26], [0.979, 9.021, 22.782], [7.479, 5.526, 24.362], [10.412, 3.76, 21.105], [6.235, 9.001, 20.439], [3.38, 7.284, 24.792], [1.392, 2.19, 20.614], [7.67, 1.345, 19.672], [2.469, 4.029, 20.703], [5.303, 0.237, 21.183], [6.227, 9.024, 22.778], [6.187, 7.278, 24.735], [9.212, 7.459, 19.21], [3.43, 5.998, 19.284], [6.182, 3.78, 24.733], [2.228, 5.532, 24.365], [9.588, 7.942, 17.255], [0.975, 2.026, 22.777], [8.996, 4.898, 14.036], [8.306, 8.538, 16.06], [6.226, 5.527, 22.777], [5.234, 0.068, 16.379], [0.976, 5.526, 22.779], [0.234, 1.493, 19.086], [8.834, 7.558, 14.304], [3.374, 0.283, 24.783], [8.948, 2.025, 22.969], [2.98, 8.375, 15.99], [0.937, 7.277, 24.74], [0.933, 0.282, 24.734], [10.283, 0.223, 21.194], [6.424, 0.85, 17.676], [3.028, 8.555, 19.268], [10.064, 0.276, 23.26], [5.843, 5.259, 18.208], [3.436, 7.298, 20.07], [2.274, 7.248, 21.092], [9.172, 2.444, 14.605], [4.873, 3.362, 12.808], [6.138, 6.7, 17.88], [2.383, 0.218, 17.462], [8.057, 10.056, 17.647], [4.822, 7.477, 17.669], [8.481, 10.484, 15.027], [9.11, 3.114, 12.32], [7.689, 1.955, 16.47], [3.455, 3.57, 15.586], [3.756, 4.145, 17.001], [10.372, 5.178, 17.69], [0.243, 3.724, 17.843], [6.978, 7.074, 16.614], [2.612, 2.556, 18.86], [10.137, 1.179, 16.453], [6.97, 7.341, 19.083], [0.774, 6.039, 18.735], [2.565, 6.401, 16.566], [8.988, 5.542, 18.261], [5.359, 2.292, 18.776], [8.831, 1.295, 15.713], [8.488, 3.497, 13.691]]}, "structure_after_r2SCAN": {"cell_angstrom": [10.5, 10.5, 30.0], "elements": "Si O O Si O O Si O O O O O O O O O O O Si Si O Si O O O O Si Si O O Si O O Si Si O Si O Si Si O O O O Si Si O O O O O O O Si Si O O O Si Si Si O O Si O O O Si O O O Si O Hf Hf O Hf O O O Hf O O Hf O O O O O O Hf Hf Hf O O O O Hf O Hf Hf O O Hf Hf O O Hf O Hf Hf O Hf O Hf O Hf O O O O O Hf O O Hf O O O Hf O O O O O O O O O O O Hf O Hf O P O O Nd P O O O O O O P O P O O O O O O Nd O O P P", "tags": "11011001011100100110111101100100010001010000011110010010001101101000101011122212211221222112121122221112122112222112111122112212112121122122111211111111111111111111111111", "positions_angstrom": [[4.117, 9.626, 11.443], [3.592, 6.809, 9.617], [6.627, 9.704, 5.352], [9.445, 1.56, 11.603], [7.692, 6.188, 12.248], [6.718, 4.893, 7.546], [4.509, 2.993, 8.259], [5.894, 2.926, 9.065], [7.6, 8.615, 7.643], [0.27, 0.831, 12.199], [5.214, 5.832, 11.437], [6.904, 10.168, 9.773], [5.556, 5.339, 5.208], [1.045, 4.351, 5.869], [4.093, 9.782, 9.818], [8.348, 3.036, 8.209], [1.243, 9.675, 5.483], [7.337, 4.849, 10.089], [0.896, 5.934, 11.062], [0.204, 8.68, 6.259], [3.804, 8.099, 11.864], [6.626, 0.449, 11.22], [2.901, 0.086, 11.964], [0.74, 7.177, 9.993], [4.457, 6.346, 7.328], [5.87, 1.843, 11.388], [3.768, 6.651, 11.204], [7.862, 9.688, 6.428], [9.864, 2.401, 6.172], [0.672, 4.459, 10.397], [4.021, 10.445, 8.368], [7.293, 3.114, 5.76], [2.915, 6.08, 5.235], [0.706, 2.948, 9.797], [3.371, 5.82, 8.391], [4.822, 3.277, 6.679], [7.117, 3.914, 8.789], [8.163, 0.621, 11.766], [1.555, 5.878, 6.125], [6.801, 6.15, 10.919], [3.652, 4.265, 8.808], [3.831, 10.454, 5.248], [1.917, 5.953, 7.706], [3.85, 1.557, 8.458], [6.113, 4.17, 6.207], [1.529, 0.52, 11.206], [6.835, 7.484, 10.0], [7.14, 3.331, 13.783], [5.612, 9.905, 11.992], [1.891, 1.73, 6.101], [5.171, 9.845, 7.387], [1.845, 1.963, 10.459], [8.015, 0.734, 6.917], [0.844, 2.901, 6.605], [9.04, 6.25, 13.194], [9.223, 9.119, 5.75], [2.683, 10.059, 7.533], [0.941, 3.118, 8.219], [0.205, 8.641, 9.471], [7.594, 8.77, 9.29], [2.395, 0.167, 6.046], [2.434, 5.86, 11.673], [10.342, 6.206, 12.231], [8.362, 2.306, 6.738], [1.056, 9.818, 10.208], [4.749, 7.971, 5.329], [0.517, 7.113, 5.867], [4.431, 6.442, 5.714], [9.127, 8.735, 9.835], [0.293, 8.938, 7.866], [9.845, 2.09, 10.116], [5.069, 9.499, 5.788], [2.553, 0.086, 20.611], [4.247, 3.579, 18.994], [1.543, 1.536, 17.185], [3.87, 8.673, 22.758], [4.987, 6.925, 23.046], [6.352, -0.078, 24.519], [4.913, 7.19, 20.622], [3.868, 5.178, 22.758], [4.985, -0.076, 23.044], [0.253, 8.709, 19.017], [4.663, 2.392, 14.826], [7.651, 8.667, 24.147], [3.87, 1.676, 22.756], [10.268, 6.65, 20.78], [9.12, 5.171, 22.758], [6.396, 1.668, 22.56], [8.795, -0.082, 24.569], [8.342, 8.746, 20.046], [4.072, 9.117, 17.066], [2.402, 8.672, 24.151], [1.16, 5.028, 20.524], [3.546, 3.425, 24.57], [3.462, 4.507, 14.463], [5.229, 3.325, 20.778], [8.795, 3.416, 24.568], [4.985, 3.426, 23.044], [8.8, 6.919, 24.575], [7.647, 1.667, 24.145], [6.273, 1.641, 20.475], [0.495, 5.394, 16.109], [2.252, 2.498, 15.492], [2.399, 1.674, 24.146], [9.432, -0.166, 19.157], [1.103, 3.424, 24.52], [9.122, 8.667, 22.758], [1.527, 8.971, 20.534], [5.699, 9.511, 18.605], [10.239, 6.919, 23.05], [10.235, 3.419, 23.045], [1.15, 8.662, 22.567], [7.65, 5.168, 24.147], [10.588, 3.403, 20.879], [6.381, 8.674, 20.234], [3.551, 6.926, 24.577], [1.572, 1.833, 20.421], [7.843, 1.034, 19.472], [2.644, 3.676, 20.523], [5.484, -0.093, 20.961], [6.398, 8.665, 22.563], [6.358, 6.919, 24.52], [9.343, 7.14, 19.007], [3.599, 5.651, 19.062], [6.353, 3.422, 24.518], [2.399, 5.174, 24.15], [9.67, 7.633, 17.055], [1.146, 1.668, 22.562], [9.125, 4.788, 14.013], [8.378, 8.323, 15.933], [6.398, 5.169, 22.562], [5.499, -0.342, 16.124], [1.148, 5.168, 22.564], [0.427, 1.146, 18.874], [8.947, 7.468, 14.171], [3.546, -0.075, 24.569], [9.119, 1.666, 22.754], [3.175, 8.009, 15.757], [1.108, 6.918, 24.526], [1.104, -0.076, 24.52], [10.447, -0.129, 20.978], [6.564, 0.537, 17.479], [3.16, 8.192, 19.008], [10.236, -0.082, 23.045], [6.024, 4.901, 17.972], [3.592, 6.96, 19.835], [2.445, 6.899, 20.871], [9.362, 2.307, 14.551], [5.11, 3.35, 12.872], [6.292, 6.351, 17.664], [2.633, -0.064, 17.165], [8.216, 9.783, 17.466], [4.966, 7.114, 17.478], [8.569, 10.311, 14.822], [9.14, 3.035, 12.28], [7.876, 1.712, 16.376], [3.558, 3.279, 15.417], [3.856, 3.876, 16.814], [10.566, 4.845, 17.462], [0.364, 3.372, 17.558], [7.107, 6.762, 16.393], [2.764, 2.237, 18.648], [10.306, 0.839, 16.258], [7.12, 6.997, 18.864], [1.036, 5.639, 18.49], [2.717, 6.062, 16.476], [9.202, 5.228, 18.062], [5.503, 1.948, 18.581], [8.985, 1.057, 15.572], [8.627, 3.375, 13.709]]}, "notes_on_the_results": {"known_limit": "Where our DFT code holds a lanthanide's 4f shell in the core, it uses pslibrary's PAW files with an added f projector. That projector was set by agreement with VASP, so a repeat in VASP isn't wholly independent. "}, "run_times": ["melt and quench of 2 cells with the learned potential PET-MAD, 64 runs (170 atoms): 2,519 to 5,143 s each on 4 vCPUs (AMD EPYC, Intel Xeon).", "r²SCAN relaxation in our DFT code, 127 runs (170 atoms): 147 to 1,183 s each on 16 vCPUs (AMD EPYC, Intel Xeon).", "HSE06 single point in our DFT code, 4 runs (170 atoms): 701 to 963 s each on 16 vCPUs (Intel Xeon).", "r²SCAN relaxation in our DFT code (170 atoms): 905 s on 16 vCPUs (Intel Xeon)."]}